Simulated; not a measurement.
{"formula": "SnWF5", "space_group": "C2/c", "property": "magnetic ground state among collinear orders", "method": {"name": "r²SCAN+U (U = 3 eV on W)", "program": "dft", "known_error": "On oxides and halides with a U in our tests, it told rightly whether a magnet has a net moment or is an antiferromagnet in 158 of 184, missed measured ordered moments by 0.3 μB on average, and gave an order to 10 of 11 that really have none. Its competing phases and elements may have used one too. Put on one zero, their energies agreed within 0.13 meV per atom in nine of ten, but about one magnetic run in fifty ended in another state."}, "notes": ["The moments are spins alone, and a site's is that within a sphere whose radius is about 0.4 of its atom's shortest bond. That holds only a third to three quarters of a 4d or 5d ion's spin.", "A label such as F3 counts that element's sites, in the structure's order.", "The values with spin–orbit coupling rest on a further run, with no atom moved and the spins started along c. All the others leave it out.", "The gap in r²SCAN+U may be too narrow, but a U on Mo or W can also open a gap in a crystal that is really a metal.", "The magnetic orders were compared without spin–orbit coupling, which is strong on W, and can change which is lowest."], "caution": "Some of these results are doubtful; see the notes after them.", "values": {"magnetic_order": "antiferromagnetic", "kind_of_order_is_decided_in_this_method": true, "net_moment_μB_per_formula_unit": 0.0, "site_moments_μB": {"W": [1.51, -1.51], "F3": [0.03, -0.03]}, "with_spin_orbit": {"sizes_of_spin_moments_μB": {"W": 1.49}}, "without_it_on_the_same_k_points": {"sizes_of_spin_moments_μB": {"W": 1.51}}, "list_of_orders": [{"order": "the ground state's order (spins opposed in all of the W–W pairs at 3.89 Å and all at 5.24 Å)", "energy_meV_per_magnetic_atom": -5.8}, {"order": "spins opposed in all of the W–W pairs at 3.89 Å and half at 5.24 Å", "energy_meV_per_magnetic_atom": -5.6}, {"order": "spins opposed in all of the W–W pairs at 3.89 Å and none at 5.24 Å", "energy_meV_per_magnetic_atom": -5.2}, {"order": "spins opposed in half of the W–W pairs at 3.89 Å and all at 5.24 Å", "energy_meV_per_magnetic_atom": -2.9}, {"order": "parallel spins", "energy_meV_per_magnetic_atom": 0}]}, "structure": {"cell": {"a": 7.328, "b": 7.506, "c": 7.778, "beta": 97.89}, "sites": [["Sn", "4e", 0, 0.4608, 0.25], ["W", "4a", 0, 0, 0], ["F", "4e", 0, 0.8979, 0.25], ["F", "8f", 0.1036, 0.2346, 0.1218], ["F", "8f", 0.2745, 0.0698, 0.5091]], "relaxed_in": "r²SCAN+U (U = 3 eV on W)", "starting_structure": "a calculated one from the Alexandria database"}, "ground_state": {"method": "r²SCAN+U", "program": "dft", "energy_above_hull_meV_per_atom": 25}, "notes_on_the_results": {"notes": ["By their coarse meshes of k-points, the list's energies can be several meV off.", "The crystal's relaxation moved far from the starting structure.", "The lowest calculated mixture of competing phases rests on the fitted energy of W, with which that metal's compounds are usually off by 0.1 eV for each of its atoms, and seldom by over 0.3. Alloys and other metal-rich compounds of W are left out in r²SCAN+U, and one of them might lower the mixture.", "Spins are opposed in all of the W–W pairs at 3.89 Å and in all at 5.24 Å. The spins form alternating (1 0 −1) layers, 2.8 Å apart.", "This is the lowest state found from 14 collinear starts. The list's distances and energies, per W, are from rougher runs with fewer k-points, on the structure relaxed from parallel spins. With the full k-points, and relaxed only where that promised a gain, this state lies 5.8 meV per W below parallel spins. Relaxing this order promised next to no gain, so its structure is the one to which the parallel start relaxed. The list leaves out further states, from −2.5 up."]}}